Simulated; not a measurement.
{"material": "amorphous Zr₀.₇Ti₀.₃O₂ on GaN", "family": "amorphous insulators on GaN and silicon carbide", "design": {"channel": "GaN", "host": "Zr", "guest": "Ti", "share": 0.3, "nitrogen": 0}, "what": "one periodic stack of amorphous Zr₀.₇Ti₀.₃O₂ and GaN(0001), with two interfaces", "formula": "Ga120Ti11Zr25H18N120O81", "method": "Quenched from the melt with the learned potential PET-MAD, and partly relaxed in r²SCAN with the channel's inner planes held. The barriers use this stack's line-up, HSE06 edges for the channel, and dielectric-dependent PBE0 edges for the vibrating glass. The channel is two mirrored halves, whose backs are capped with hydrogen and face each other across a gap.", "check_against_measurements": {"summary": "Barriers for holes were compared with 18 photoemission values from three groups, mostly of simple oxides on GaN. A change of insulator within one group's values was 0.63 eV off, against 1.03 eV for predicting no change, but among the metal oxides alone it was hardly better than predicting no change. Barriers for electrons failed the same check (1.6 eV off, no better than no change), and oxynitrides, the interface's own dipole and the other properties are unchecked.", "properties": {"barrier for holes": {"bar": "missed, with an error in a change of 0.63 eV, where 0.5 was allowed and predicting no change gives 1.03", "least_change_taken_as_resolved": "0.65 eV"}}, "failed": {"barrier for electrons": "an error in a change of 1.63 eV, against a bar of 0.50 and 1.60 for predicting no change"}}, "known_limit": "Against 12 measured cases on GaN and SiC, ten of this method's conduction edges were within about 0.8 eV, as often high as low. MgO's was about 3 eV too low, and that of an oxide of Al and Ti 1.5 eV too high. So a change in the barrier for electrons between insulators was no better than predicting none.", "caveats": ["By our own rule, a cell is partly crystallised if its cations' strongest Bragg peak is over half a perfect crystal's. Glassy ones have 0.15 to 0.4 of it, and some lie between.", "The hybrid's gaps of these glasses can miss those of real films by about 2 eV either way. Silica's is 9.9 eV against a measured 8.9 (Afanas'ev and Stesmans, 2000), and MgO's barriers on GaN are 2.3 eV for holes and 0.1 for electrons, against a measured 1.2 and 2.8 (Supardan and colleagues, 2019)."], "against_photoemission": "This very pair wasn't compared. In the check's ZrO₂ on GaN, the insulator's conduction edge over the channel's valence edge is 0.32 eV below one group's measured value, and the barrier for holes is 0.75 eV above one group's measured value. This design may miss by another amount.", "quench_ps": 13.8, "partly_crystallised": false, "strongest_bragg_peak_of_the_cations": 0.246, "barriers_ev": {"electrons": 0.661, "holes": 1.158}, "r2scan_gap_at_one_k_point_ev": 2.29, "largest_force_left_ev_angstrom": 0.113, "structure_from_learned_potential": {"lattice_angstrom": [[9.567, 5.524, 0.0], [-9.567, 5.524, 0.0], [0.0, 0.0, 44.517]], "sites_fractional": [["Ga", 0.0033, 0.5065, 0.6302], ["Ga", 0.1708, 0.8387, 0.6313], ["Ga", 0.9993, 0.002, 0.6315], ["Ga", 0.1692, 0.339, 0.6293], ["Ga", 0.3399, 0.6811, 0.6309], ["Ga", 0.3326, 0.1695, 0.6284], ["Ga", 0.4965, 0.5015, 0.6313], ["Ga", 0.6696, 0.8374, 0.6323], ["Ga", 0.5058, 0.0084, 0.6282], ["Ga", 0.6687, 0.3373, 0.628], ["Ga", 0.8327, 0.6689, 0.6332], ["Ga", 0.834, 0.1725, 0.6288], ["N", 0.1705, 0.6734, 0.6158], ["N", 0.3348, 0.0022, 0.6153], ["N", 0.1632, 0.1691, 0.6153], ["N", 0.3355, 0.5094, 0.6167], ["N", 0.5093, 0.8424, 0.6153], ["N", 0.5005, 0.3374, 0.6156], ["N", 0.6662, 0.6678, 0.6174], ["N", 0.8348, 0.0041, 0.6166], ["N", 0.6704, 0.1735, 0.6139], ["N", 0.8353, 0.5061, 0.6161], ["N", 0.0003, 0.8343, 0.6175], ["N", 0.0022, 0.3393, 0.6157], ["Ga", 0.1676, 0.6679, 0.5723], ["Ga", 0.333, 0.9995, 0.5717], ["Ga", 0.1653, 0.1665, 0.5719], ["Ga", 0.334, 0.5017, 0.5724], ["Ga", 0.5018, 0.8342, 0.572], ["Ga", 0.5, 0.3341, 0.5718], ["Ga", 0.667, 0.6669, 0.573], ["Ga", 0.8334, 0.9999, 0.5725], ["Ga", 0.6672, 0.1674, 0.5709], ["Ga", 0.8341, 0.5017, 0.5722], ["Ga", 0.9999, 0.833, 0.573], ["Ga", 0.0004, 0.3344, 0.572], ["N", 0.0, 0.5, 0.5575], ["N", 0.1667, 0.8333, 0.5575], ["N", 0.0, 0.0, 0.5575], ["N", 0.1667, 0.3333, 0.5575], ["N", 0.3333, 0.6667, 0.5575], ["N", 0.3333, 0.1667, 0.5575], ["N", 0.5, 0.5, 0.5575], ["N", 0.6667, 0.8333, 0.5575], ["N", 0.5, 0.0, 0.5575], ["N", 0.6667, 0.3333, 0.5575], ["N", 0.8333, 0.6667, 0.5575], ["N", 0.8333, 0.1667, 0.5575], ["Ga", 0.0, 0.5, 0.5136], ["Ga", 0.1667, 0.8333, 0.5136], ["Ga", 0.0, 0.0, 0.5136], ["Ga", 0.1667, 0.3333, 0.5136], ["Ga", 0.3333, 0.6667, 0.5136], ["Ga", 0.3333, 0.1667, 0.5136], ["Ga", 0.5, 0.5, 0.5136], ["Ga", 0.6667, 0.8333, 0.5136], ["Ga", 0.5, 0.0, 0.5136], ["Ga", 0.6667, 0.3333, 0.5136], ["Ga", 0.8333, 0.6667, 0.5136], ["Ga", 0.8333, 0.1667, 0.5136], ["N", 0.1667, 0.6667, 0.4992], ["N", 0.3333, 1.0, 0.4992], ["N", 0.1667, 0.1667, 0.4992], ["N", 0.3333, 0.5, 0.4992], ["N", 0.5, 0.8333, 0.4992], ["N", 0.5, 0.3333, 0.4992], ["N", 0.6667, 0.6667, 0.4992], ["N", 0.8333, 1.0, 0.4992], ["N", 0.6667, 0.1667, 0.4992], ["N", 0.8333, 0.5, 0.4992], ["N", 0.0, 0.8333, 0.4992], ["N", 1.0, 0.3333, 0.4992], ["Ga", 0.1667, 0.6667, 0.4552], ["Ga", 0.3333, 1.0, 0.4552], ["Ga", 0.1667, 0.1667, 0.4552], ["Ga", 0.3333, 0.5, 0.4552], ["Ga", 0.5, 0.8333, 0.4552], ["Ga", 0.5, 0.3333, 0.4552], ["Ga", 0.6667, 0.6667, 0.4552], ["Ga", 0.8333, 1.0, 0.4552], ["Ga", 0.6667, 0.1667, 0.4552], ["Ga", 0.8333, 0.5, 0.4552], ["Ga", 0.0, 0.8333, 0.4552], ["Ga", 1.0, 0.3333, 0.4552], ["N", 0.0, 0.5, 0.4409], ["N", 0.1667, 0.8333, 0.4409], ["N", 0.0, 0.0, 0.4409], ["N", 0.1667, 0.3333, 0.4409], ["N", 0.3333, 0.6667, 0.4409], ["N", 0.3333, 0.1667, 0.4409], ["N", 0.5, 0.5, 0.4409], ["N", 0.6667, 0.8333, 0.4409], ["N", 0.5, 0.0, 0.4409], ["N", 0.6667, 0.3333, 0.4409], ["N", 0.8333, 0.6667, 0.4409], ["N", 0.8333, 0.1667, 0.4409], ["Ga", 0.0, 0.5, 0.3969], ["Ga", 0.1667, 0.8333, 0.3969], ["Ga", 0.0, 0.0, 0.3969], ["Ga", 0.1667, 0.3333, 0.3969], ["Ga", 0.3333, 0.6667, 0.3969], ["Ga", 0.3333, 0.1667, 0.3969], ["Ga", 0.5, 0.5, 0.3969], ["Ga", 0.6667, 0.8333, 0.3969], ["Ga", 0.5, 0.0, 0.3969], ["Ga", 0.6667, 0.3333, 0.3969], ["Ga", 0.8333, 0.6667, 0.3969], ["Ga", 0.8333, 0.1667, 0.3969], ["N", 0.1667, 0.6667, 0.3825], ["N", 0.3333, 1.0, 0.3825], ["N", 0.1667, 0.1667, 0.3825], ["N", 0.3333, 0.5, 0.3825], ["N", 0.5, 0.8333, 0.3825], ["N", 0.5, 0.3333, 0.3825], ["N", 0.6667, 0.6667, 0.3825], ["N", 0.8333, 1.0, 0.3825], ["N", 0.6667, 0.1667, 0.3825], ["N", 0.8333, 0.5, 0.3825], ["N", 0.0, 0.8333, 0.3825], ["N", 1.0, 0.3333, 0.3825], ["H", 0.3333, 1.0, 0.3596], ["H", 0.1667, 0.1667, 0.3596], ["H", 0.3333, 0.5, 0.3596], ["H", 0.5, 0.8333, 0.3596], ["H", 0.6667, 0.6667, 0.3596], ["H", 0.6667, 0.1667, 0.3596], ["H", 0.8333, 0.5, 0.3596], ["H", 0.0, 0.8333, 0.3596], ["H", 1.0, 0.3333, 0.3596], ["Ga", 0.0004, 0.4983, 0.9998], ["Ga", 0.1675, 0.8264, 0.9983], ["Ga", 0.994, 0.9907, 0.9992], ["Ga", 0.1667, 0.33, 0.9992], ["Ga", 0.3343, 0.6618, 0.0021], ["Ga", 0.3286, 0.1566, 0.0007], ["Ga", 0.4996, 0.4945, 0.0002], ["Ga", 0.6666, 0.8311, 0.0012], ["Ga", 0.5019, 0.9931, 0.9994], ["Ga", 0.664, 0.325, 0.0002], ["Ga", 0.8311, 0.6578, 0.9995], ["Ga", 0.8373, 0.1668, 0.9989], ["N", 0.1659, 0.6635, 0.0147], ["N", 0.3333, 0.9926, 0.0136], ["N", 0.1613, 0.1591, 0.0137], ["N", 0.3331, 0.4937, 0.0148], ["N", 0.5006, 0.8282, 0.0156], ["N", 0.4969, 0.3247, 0.0143], ["N", 0.6669, 0.6622, 0.014], ["N", 0.834, 0.9986, 0.0142], ["N", 0.668, 0.161, 0.0139], ["N", 0.8315, 0.4939, 0.0143], ["N", 0.9995, 0.8258, 0.0133], ["N", 0.0032, 0.3343, 0.0142], ["Ga", 0.1662, 0.6665, 0.0583], ["Ga", 0.3334, 0.9986, 0.0579], ["Ga", 0.1656, 0.1658, 0.0579], ["Ga", 0.3331, 0.4988, 0.0584], ["Ga", 0.5003, 0.833, 0.0588], ["Ga", 0.4998, 0.3322, 0.0582], ["Ga", 0.6668, 0.666, 0.0581], ["Ga", 0.8339, 0.0005, 0.0581], ["Ga", 0.6671, 0.1658, 0.0579], ["Ga", 0.8334, 0.4994, 0.0581], ["Ga", 0.0003, 0.8323, 0.0577], ["Ga", 0.0007, 0.3338, 0.058], ["N", 0.0, 0.5, 0.0727], ["N", 0.1667, 0.8333, 0.0727], ["N", 0.0, 0.0, 0.0727], ["N", 0.1667, 0.3333, 0.0727], ["N", 0.3333, 0.6667, 0.0727], ["N", 0.3333, 0.1667, 0.0727], ["N", 0.5, 0.5, 0.0727], ["N", 0.6667, 0.8333, 0.0727], ["N", 0.5, 0.0, 0.0727], ["N", 0.6667, 0.3333, 0.0727], ["N", 0.8333, 0.6667, 0.0727], ["N", 0.8333, 0.1667, 0.0727], ["Ga", 0.0, 0.5, 0.1167], ["Ga", 0.1667, 0.8333, 0.1167], ["Ga", 0.0, 0.0, 0.1167], ["Ga", 0.1667, 0.3333, 0.1167], ["Ga", 0.3333, 0.6667, 0.1167], ["Ga", 0.3333, 0.1667, 0.1167], ["Ga", 0.5, 0.5, 0.1167], ["Ga", 0.6667, 0.8333, 0.1167], ["Ga", 0.5, 0.0, 0.1167], ["Ga", 0.6667, 0.3333, 0.1167], ["Ga", 0.8333, 0.6667, 0.1167], ["Ga", 0.8333, 0.1667, 0.1167], ["N", 0.1667, 0.6667, 0.1311], ["N", 0.3333, 1.0, 0.1311], ["N", 0.1667, 0.1667, 0.1311], ["N", 0.3333, 0.5, 0.1311], ["N", 0.5, 0.8333, 0.1311], ["N", 0.5, 0.3333, 0.1311], ["N", 0.6667, 0.6667, 0.1311], ["N", 0.8333, 1.0, 0.1311], ["N", 0.6667, 0.1667, 0.1311], ["N", 0.8333, 0.5, 0.1311], ["N", 0.0, 0.8333, 0.1311], ["N", 1.0, 0.3333, 0.1311], ["Ga", 0.1667, 0.6667, 0.175], ["Ga", 0.3333, 1.0, 0.175], ["Ga", 0.1667, 0.1667, 0.175], ["Ga", 0.3333, 0.5, 0.175], ["Ga", 0.5, 0.8333, 0.175], ["Ga", 0.5, 0.3333, 0.175], ["Ga", 0.6667, 0.6667, 0.175], ["Ga", 0.8333, 1.0, 0.175], ["Ga", 0.6667, 0.1667, 0.175], ["Ga", 0.8333, 0.5, 0.175], ["Ga", 0.0, 0.8333, 0.175], ["Ga", 1.0, 0.3333, 0.175], ["N", 0.0, 0.5, 0.1894], ["N", 0.1667, 0.8333, 0.1894], ["N", 0.0, 0.0, 0.1894], ["N", 0.1667, 0.3333, 0.1894], ["N", 0.3333, 0.6667, 0.1894], ["N", 0.3333, 0.1667, 0.1894], ["N", 0.5, 0.5, 0.1894], ["N", 0.6667, 0.8333, 0.1894], ["N", 0.5, 0.0, 0.1894], ["N", 0.6667, 0.3333, 0.1894], ["N", 0.8333, 0.6667, 0.1894], ["N", 0.8333, 0.1667, 0.1894], ["Ga", 0.0, 0.5, 0.2334], ["Ga", 0.1667, 0.8333, 0.2334], ["Ga", 0.0, 0.0, 0.2334], ["Ga", 0.1667, 0.3333, 0.2334], ["Ga", 0.3333, 0.6667, 0.2334], ["Ga", 0.3333, 0.1667, 0.2334], ["Ga", 0.5, 0.5, 0.2334], ["Ga", 0.6667, 0.8333, 0.2334], ["Ga", 0.5, 0.0, 0.2334], ["Ga", 0.6667, 0.3333, 0.2334], ["Ga", 0.8333, 0.6667, 0.2334], ["Ga", 0.8333, 0.1667, 0.2334], ["N", 0.1667, 0.6667, 0.2477], ["N", 0.3333, 1.0, 0.2477], ["N", 0.1667, 0.1667, 0.2477], ["N", 0.3333, 0.5, 0.2477], ["N", 0.5, 0.8333, 0.2477], ["N", 0.5, 0.3333, 0.2477], ["N", 0.6667, 0.6667, 0.2477], ["N", 0.8333, 1.0, 0.2477], ["N", 0.6667, 0.1667, 0.2477], ["N", 0.8333, 0.5, 0.2477], ["N", 0.0, 0.8333, 0.2477], ["N", 1.0, 0.3333, 0.2477], ["H", 0.3333, 1.0, 0.2707], ["H", 0.1667, 0.1667, 0.2707], ["H", 0.3333, 0.5, 0.2707], ["H", 0.5, 0.8333, 0.2707], ["H", 0.6667, 0.6667, 0.2707], ["H", 0.6667, 0.1667, 0.2707], ["H", 0.8333, 0.5, 0.2707], ["H", 0.0, 0.8333, 0.2707], ["H", 1.0, 0.3333, 0.2707], ["Zr", 0.2344, 0.5844, 0.7555], ["O", 0.0117, 0.1614, 0.8081], ["O", 0.1408, 0.1563, 0.9142], ["O", 0.6786, 0.8611, 0.7412], ["Ti", 0.9918, 0.5094, 0.8017], ["Zr", 0.3771, 0.8885, 0.6977], ["O", 0.1253, 0.4563, 0.9126], ["O", 0.5138, 0.9696, 0.9594], ["Zr", 0.0515, 0.8193, 0.7732], ["O", 0.1686, 0.3521, 0.6708], ["O", 0.6217, 0.7308, 0.9061], ["O", 0.0449, 0.6336, 0.8925], ["O", 0.3014, 0.1586, 0.668], ["O", 0.4369, 0.3771, 0.7269], ["Ti", 0.7572, 0.4538, 0.7588], ["O", 0.3444, 0.16, 0.8474], ["O", 0.6741, 0.3407, 0.6703], ["O", 0.6193, 0.3006, 0.7273], ["O", 0.9883, 0.9841, 0.6734], ["Zr", 0.1922, 0.6526, 0.9321], ["O", 0.1791, 0.3222, 0.9572], ["O", 0.8511, 0.3185, 0.9027], ["O", 0.1739, 0.2143, 0.7163], ["O", 0.9595, 0.8334, 0.9049], ["O", 0.5585, 0.5444, 0.8517], ["O", 0.3339, 0.4642, 0.7744], ["O", 0.0966, 0.6423, 0.8332], ["Ti", 0.3033, 0.409, 0.7041], ["O", 0.587, 0.4328, 0.7731], ["Ti", 0.3035, 0.036, 0.8129], ["Zr", 0.0334, 0.7961, 0.8635], ["O", 0.855, 0.6866, 0.8458], ["O", 0.7246, 0.0579, 0.7818], ["O", 0.4857, 0.4665, 0.9595], ["Zr", 0.1381, 0.9673, 0.9323], ["O", 0.0469, 0.0217, 0.8583], ["O", 0.8278, 0.1957, 0.6702], ["Zr", 0.3453, 0.3162, 0.9362], ["O", 0.7039, 0.4851, 0.9008], ["O", 0.7624, 0.1167, 0.8467], ["O", 0.0294, 0.2479, 0.8722], ["O", 0.6789, 0.3263, 0.959], ["O", 0.812, 0.3536, 0.7817], ["Zr", 0.4244, 0.193, 0.7553], ["Ti", 0.7289, 0.0501, 0.741], ["Ti", 0.1995, 0.3056, 0.7977], ["O", 0.421, 0.2071, 0.9022], ["O", 0.8906, 0.0498, 0.7213], ["Ti", 0.6739, 0.1958, 0.6941], ["O", 0.691, 0.8356, 0.6733], ["O", 0.1057, 0.4421, 0.7907], ["O", 0.12, 0.8907, 0.8195], ["O", 0.8111, 0.6334, 0.9566], ["O", 0.8196, 0.6597, 0.6759], ["O", 0.602, 0.207, 0.8631], ["Zr", 0.3289, 0.7404, 0.8283], ["O", 0.9091, 0.8777, 0.7752], ["Zr", 0.8039, 0.8365, 0.7058], ["Zr", 0.1712, 0.0422, 0.6981], ["Zr", 0.6334, 0.4707, 0.6981], ["O", 0.4758, 0.475, 0.6734], ["Zr", 0.8168, 0.4568, 0.933], ["O", 0.0843, 0.645, 0.7696], ["O", 0.7945, 0.902, 0.8308], ["O", 0.6552, 0.3942, 0.8294], ["O", 0.398, 0.5851, 0.7254], ["O", 0.8222, 0.2365, 0.7236], ["O", 0.5029, 0.7656, 0.8452], ["O", 0.0146, 0.5406, 0.6704], ["O", 0.284, 0.2016, 0.7855], ["Zr", 0.0497, 0.4732, 0.8694], ["Zr", 0.6941, 0.2294, 0.8189], ["O", 0.6731, 0.6305, 0.7265], ["Zr", 0.2061, 0.2131, 0.8697], ["Ti", 0.5065, 0.5465, 0.7544], ["Zr", 0.7407, 0.8773, 0.7881], ["O", 0.2953, 0.1317, 0.9588], ["O", 0.7705, 0.0351, 0.908], ["Zr", 0.0302, 0.6691, 0.7014], ["O", 0.2608, 0.9703, 0.773], ["O", 0.1347, 0.4167, 0.7242], ["Ti", 0.4072, 0.0583, 0.8787], ["O", 0.5259, 0.0561, 0.6688], ["O", 0.3776, 0.7333, 0.906], ["O", 0.853, 0.5316, 0.7243], ["O", 0.1684, 0.8216, 0.9548], ["O", 0.6802, 0.8355, 0.9596], ["O", 0.2268, 0.9365, 0.8923], ["O", 0.5304, 0.0115, 0.8974], ["Zr", 0.6959, 0.5832, 0.8173], ["O", 0.2217, 0.7202, 0.7212], ["O", 0.3437, 0.0555, 0.7202], ["Zr", 0.7906, 0.7744, 0.9321], ["Zr", 0.0078, 0.2475, 0.9251], ["O", 0.3762, 0.4055, 0.8927], ["Zr", 0.4525, 0.6246, 0.8771], ["Zr", 0.5576, 0.3758, 0.8722], ["O", 0.3246, 0.6615, 0.9615], ["Zr", 0.9948, 0.241, 0.7021], ["O", 0.5725, 0.0246, 0.7207], ["O", 0.3729, 0.756, 0.669], ["O", 0.9712, 0.9432, 0.9574], ["O", 0.1826, 0.8572, 0.6744], ["O", 0.8988, 0.3869, 0.8356], ["O", 0.0024, 0.5237, 0.9576], ["Ti", 0.9227, 0.0771, 0.842], ["O", 0.3613, 0.7284, 0.7859], ["O", 0.5082, 0.1505, 0.7931], ["O", 0.0248, 0.8427, 0.7247], ["O", 0.2628, 0.3465, 0.8338], ["Ti", 0.7208, 0.1409, 0.8856], ["O", 0.8583, 0.606, 0.7868], ["O", 0.2539, 0.5639, 0.8573], ["Zr", 0.5597, 0.8791, 0.9283], ["O", 0.6086, 0.6676, 0.7882], ["O", 0.8862, 0.1955, 0.9592], ["O", 0.3708, 0.9428, 0.8389]]}, "structure_after_r2scan": {"lattice_angstrom": [[9.567, 5.524, 0.0], [-9.567, 5.524, 0.0], [0.0, 0.0, 44.517]], "sites_fractional": [["Ga", 0.0026, 0.5064, 0.6303], ["Ga", 0.1699, 0.8389, 0.6312], ["Ga", 0.9988, 0.003, 0.6317], ["Ga", 0.1681, 0.3389, 0.6297], ["Ga", 0.339, 0.681, 0.6313], ["Ga", 0.332, 0.1696, 0.6287], ["Ga", 0.4961, 0.5011, 0.6314], ["Ga", 0.6692, 0.8372, 0.6327], ["Ga", 0.5046, 0.0081, 0.6286], ["Ga", 0.6683, 0.3374, 0.6284], ["Ga", 0.8323, 0.6689, 0.6333], ["Ga", 0.833, 0.172, 0.629], ["N", 0.1699, 0.6736, 0.616], ["N", 0.3342, 0.0025, 0.6155], ["N", 0.1632, 0.1698, 0.6154], ["N", 0.3348, 0.5092, 0.617], ["N", 0.5087, 0.8423, 0.6157], ["N", 0.5002, 0.3373, 0.6158], ["N", 0.6659, 0.6679, 0.6177], ["N", 0.8339, 0.004, 0.6167], ["N", 0.6695, 0.1734, 0.6143], ["N", 0.8346, 0.506, 0.6162], ["N", 0.9996, 0.8351, 0.6177], ["N", 0.0012, 0.339, 0.616], ["Ga", 0.1675, 0.6679, 0.5723], ["Ga", 0.333, 0.9997, 0.5718], ["Ga", 0.1653, 0.1666, 0.572], ["Ga", 0.3339, 0.5018, 0.5725], ["Ga", 0.5018, 0.8344, 0.5722], ["Ga", 0.5, 0.3341, 0.5719], ["Ga", 0.6669, 0.6669, 0.5731], ["Ga", 0.8332, 0.9999, 0.5726], ["Ga", 0.667, 0.1674, 0.5711], ["Ga", 0.8339, 0.5017, 0.5723], ["Ga", 0.9997, 0.8331, 0.573], ["Ga", 0.0003, 0.3343, 0.572], ["N", 0.0, 0.5, 0.5575], ["N", 0.1667, 0.8333, 0.5575], ["N", 0.0, 0.0, 0.5575], ["N", 0.1667, 0.3333, 0.5575], ["N", 0.3333, 0.6667, 0.5575], ["N", 0.3333, 0.1667, 0.5575], ["N", 0.5, 0.5, 0.5575], ["N", 0.6667, 0.8333, 0.5575], ["N", 0.5, 0.0, 0.5575], ["N", 0.6667, 0.3333, 0.5575], ["N", 0.8333, 0.6667, 0.5575], ["N", 0.8333, 0.1667, 0.5575], ["Ga", 0.0, 0.5, 0.5136], ["Ga", 0.1667, 0.8333, 0.5136], ["Ga", 0.0, 0.0, 0.5136], ["Ga", 0.1667, 0.3333, 0.5136], ["Ga", 0.3333, 0.6667, 0.5136], ["Ga", 0.3333, 0.1667, 0.5136], ["Ga", 0.5, 0.5, 0.5136], ["Ga", 0.6667, 0.8333, 0.5136], ["Ga", 0.5, 0.0, 0.5136], ["Ga", 0.6667, 0.3333, 0.5136], ["Ga", 0.8333, 0.6667, 0.5136], ["Ga", 0.8333, 0.1667, 0.5136], ["N", 0.1667, 0.6667, 0.4992], ["N", 0.3333, 1.0, 0.4992], ["N", 0.1667, 0.1667, 0.4992], ["N", 0.3333, 0.5, 0.4992], ["N", 0.5, 0.8333, 0.4992], ["N", 0.5, 0.3333, 0.4992], ["N", 0.6667, 0.6667, 0.4992], ["N", 0.8333, 1.0, 0.4992], ["N", 0.6667, 0.1667, 0.4992], ["N", 0.8333, 0.5, 0.4992], ["N", 0.0, 0.8333, 0.4992], ["N", 1.0, 0.3333, 0.4992], ["Ga", 0.1667, 0.6667, 0.4552], ["Ga", 0.3333, 1.0, 0.4552], ["Ga", 0.1667, 0.1667, 0.4552], ["Ga", 0.3333, 0.5, 0.4552], ["Ga", 0.5, 0.8333, 0.4552], ["Ga", 0.5, 0.3333, 0.4552], ["Ga", 0.6667, 0.6667, 0.4552], ["Ga", 0.8333, 1.0, 0.4552], ["Ga", 0.6667, 0.1667, 0.4552], ["Ga", 0.8333, 0.5, 0.4552], ["Ga", 0.0, 0.8333, 0.4552], ["Ga", 1.0, 0.3333, 0.4552], ["N", 0.0, 0.5, 0.4409], ["N", 0.1667, 0.8333, 0.4409], ["N", 0.0, 0.0, 0.4409], ["N", 0.1667, 0.3333, 0.4409], ["N", 0.3333, 0.6667, 0.4409], ["N", 0.3333, 0.1667, 0.4409], ["N", 0.5, 0.5, 0.4409], ["N", 0.6667, 0.8333, 0.4409], ["N", 0.5, 0.0, 0.4409], ["N", 0.6667, 0.3333, 0.4409], ["N", 0.8333, 0.6667, 0.4409], ["N", 0.8333, 0.1667, 0.4409], ["Ga", 0.0, 0.5, 0.3969], ["Ga", 0.1667, 0.8333, 0.3969], ["Ga", 0.0, 0.0, 0.3969], ["Ga", 0.1667, 0.3333, 0.3969], ["Ga", 0.3333, 0.6667, 0.3969], ["Ga", 0.3333, 0.1667, 0.3969], ["Ga", 0.5, 0.5, 0.3969], ["Ga", 0.6667, 0.8333, 0.3969], ["Ga", 0.5, 0.0, 0.3969], ["Ga", 0.6667, 0.3333, 0.3969], ["Ga", 0.8333, 0.6667, 0.3969], ["Ga", 0.8333, 0.1667, 0.3969], ["N", 0.1667, 0.6667, 0.3825], ["N", 0.3333, 1.0, 0.3825], ["N", 0.1667, 0.1667, 0.3825], ["N", 0.3333, 0.5, 0.3825], ["N", 0.5, 0.8333, 0.3825], ["N", 0.5, 0.3333, 0.3825], ["N", 0.6667, 0.6667, 0.3825], ["N", 0.8333, 1.0, 0.3825], ["N", 0.6667, 0.1667, 0.3825], ["N", 0.8333, 0.5, 0.3825], ["N", 0.0, 0.8333, 0.3825], ["N", 1.0, 0.3333, 0.3825], ["H", 0.3333, 1.0, 0.3596], ["H", 0.1667, 0.1667, 0.3596], ["H", 0.3333, 0.5, 0.3596], ["H", 0.5, 0.8333, 0.3596], ["H", 0.6667, 0.6667, 0.3596], ["H", 0.6667, 0.1667, 0.3596], ["H", 0.8333, 0.5, 0.3596], ["H", 0.0, 0.8333, 0.3596], ["H", 1.0, 0.3333, 0.3596], ["Ga", 0.9985, 0.4975, 0.0], ["Ga", 0.1662, 0.8267, 0.9981], ["Ga", 0.9938, 0.9913, 0.9988], ["Ga", 0.1655, 0.3292, 0.9989], ["Ga", 0.335, 0.665, 0.0012], ["Ga", 0.3273, 0.1561, 0.0007], ["Ga", 0.498, 0.4939, 0.9998], ["Ga", 0.6662, 0.831, 0.0018], ["Ga", 0.5018, 0.9957, 0.9999], ["Ga", 0.6639, 0.3261, 0.0003], ["Ga", 0.8296, 0.6586, 0.9983], ["Ga", 0.8362, 0.1663, 0.9993], ["N", 0.1659, 0.6636, 0.0141], ["N", 0.3317, 0.9923, 0.0138], ["N", 0.1606, 0.1592, 0.0138], ["N", 0.3321, 0.4959, 0.0141], ["N", 0.5005, 0.8295, 0.0157], ["N", 0.4959, 0.3246, 0.0142], ["N", 0.6658, 0.6613, 0.0139], ["N", 0.8338, 0.9982, 0.0143], ["N", 0.6684, 0.1627, 0.0143], ["N", 0.831, 0.4959, 0.0141], ["N", 0.9982, 0.8259, 0.0129], ["N", 0.0027, 0.3342, 0.0142], ["Ga", 0.1664, 0.6667, 0.0581], ["Ga", 0.333, 0.9986, 0.0579], ["Ga", 0.1653, 0.1657, 0.0578], ["Ga", 0.3329, 0.4992, 0.058], ["Ga", 0.5001, 0.8331, 0.0588], ["Ga", 0.4995, 0.3321, 0.0581], ["Ga", 0.6668, 0.6657, 0.058], ["Ga", 0.834, 0.0005, 0.0582], ["Ga", 0.6672, 0.1661, 0.058], ["Ga", 0.8332, 0.4999, 0.058], ["Ga", 0.9999, 0.8322, 0.0574], ["Ga", 0.0008, 0.3338, 0.058], ["N", 0.0, 0.5, 0.0727], ["N", 0.1667, 0.8333, 0.0727], ["N", 0.0, 0.0, 0.0727], ["N", 0.1667, 0.3333, 0.0727], ["N", 0.3333, 0.6667, 0.0727], ["N", 0.3333, 0.1667, 0.0727], ["N", 0.5, 0.5, 0.0727], ["N", 0.6667, 0.8333, 0.0727], ["N", 0.5, 0.0, 0.0727], ["N", 0.6667, 0.3333, 0.0727], ["N", 0.8333, 0.6667, 0.0727], ["N", 0.8333, 0.1667, 0.0727], ["Ga", 0.0, 0.5, 0.1167], ["Ga", 0.1667, 0.8333, 0.1167], ["Ga", 0.0, 0.0, 0.1167], ["Ga", 0.1667, 0.3333, 0.1167], ["Ga", 0.3333, 0.6667, 0.1167], ["Ga", 0.3333, 0.1667, 0.1167], ["Ga", 0.5, 0.5, 0.1167], ["Ga", 0.6667, 0.8333, 0.1167], ["Ga", 0.5, 0.0, 0.1167], ["Ga", 0.6667, 0.3333, 0.1167], ["Ga", 0.8333, 0.6667, 0.1167], ["Ga", 0.8333, 0.1667, 0.1167], ["N", 0.1667, 0.6667, 0.1311], ["N", 0.3333, 1.0, 0.1311], ["N", 0.1667, 0.1667, 0.1311], ["N", 0.3333, 0.5, 0.1311], ["N", 0.5, 0.8333, 0.1311], ["N", 0.5, 0.3333, 0.1311], ["N", 0.6667, 0.6667, 0.1311], ["N", 0.8333, 1.0, 0.1311], ["N", 0.6667, 0.1667, 0.1311], ["N", 0.8333, 0.5, 0.1311], ["N", 0.0, 0.8333, 0.1311], ["N", 1.0, 0.3333, 0.1311], ["Ga", 0.1667, 0.6667, 0.175], ["Ga", 0.3333, 1.0, 0.175], ["Ga", 0.1667, 0.1667, 0.175], ["Ga", 0.3333, 0.5, 0.175], ["Ga", 0.5, 0.8333, 0.175], ["Ga", 0.5, 0.3333, 0.175], ["Ga", 0.6667, 0.6667, 0.175], ["Ga", 0.8333, 1.0, 0.175], ["Ga", 0.6667, 0.1667, 0.175], ["Ga", 0.8333, 0.5, 0.175], ["Ga", 0.0, 0.8333, 0.175], ["Ga", 1.0, 0.3333, 0.175], ["N", 0.0, 0.5, 0.1894], ["N", 0.1667, 0.8333, 0.1894], ["N", 0.0, 0.0, 0.1894], ["N", 0.1667, 0.3333, 0.1894], ["N", 0.3333, 0.6667, 0.1894], ["N", 0.3333, 0.1667, 0.1894], ["N", 0.5, 0.5, 0.1894], ["N", 0.6667, 0.8333, 0.1894], ["N", 0.5, 0.0, 0.1894], ["N", 0.6667, 0.3333, 0.1894], ["N", 0.8333, 0.6667, 0.1894], ["N", 0.8333, 0.1667, 0.1894], ["Ga", 0.0, 0.5, 0.2334], ["Ga", 0.1667, 0.8333, 0.2334], ["Ga", 0.0, 0.0, 0.2334], ["Ga", 0.1667, 0.3333, 0.2334], ["Ga", 0.3333, 0.6667, 0.2334], ["Ga", 0.3333, 0.1667, 0.2334], ["Ga", 0.5, 0.5, 0.2334], ["Ga", 0.6667, 0.8333, 0.2334], ["Ga", 0.5, 0.0, 0.2334], ["Ga", 0.6667, 0.3333, 0.2334], ["Ga", 0.8333, 0.6667, 0.2334], ["Ga", 0.8333, 0.1667, 0.2334], ["N", 0.1667, 0.6667, 0.2477], ["N", 0.3333, 1.0, 0.2477], ["N", 0.1667, 0.1667, 0.2477], ["N", 0.3333, 0.5, 0.2477], ["N", 0.5, 0.8333, 0.2477], ["N", 0.5, 0.3333, 0.2477], ["N", 0.6667, 0.6667, 0.2477], ["N", 0.8333, 1.0, 0.2477], ["N", 0.6667, 0.1667, 0.2477], ["N", 0.8333, 0.5, 0.2477], ["N", 0.0, 0.8333, 0.2477], ["N", 1.0, 0.3333, 0.2477], ["H", 0.3333, 1.0, 0.2707], ["H", 0.1667, 0.1667, 0.2707], ["H", 0.3333, 0.5, 0.2707], ["H", 0.5, 0.8333, 0.2707], ["H", 0.6667, 0.6667, 0.2707], ["H", 0.6667, 0.1667, 0.2707], ["H", 0.8333, 0.5, 0.2707], ["H", 0.0, 0.8333, 0.2707], ["H", 1.0, 0.3333, 0.2707], ["Zr", 0.2295, 0.5829, 0.7555], ["O", 0.0098, 0.1593, 0.8083], ["O", 0.1426, 0.1526, 0.9133], ["O", 0.6759, 0.8577, 0.7426], ["Ti", 0.985, 0.5068, 0.8023], ["Zr", 0.3724, 0.8849, 0.6983], ["O", 0.1178, 0.4474, 0.9131], ["O", 0.511, 0.977, 0.9599], ["Zr", 0.0472, 0.8168, 0.7736], ["O", 0.1648, 0.3497, 0.6712], ["O", 0.6095, 0.7303, 0.9067], ["O", 0.0339, 0.6204, 0.8946], ["O", 0.3017, 0.1587, 0.6685], ["O", 0.4346, 0.3745, 0.727], ["Ti", 0.7523, 0.4382, 0.7585], ["O", 0.3417, 0.1521, 0.8484], ["O", 0.6739, 0.3396, 0.6709], ["O", 0.6154, 0.2955, 0.7274], ["O", 0.9882, 0.9914, 0.6737], ["Zr", 0.1755, 0.6419, 0.9303], ["O", 0.1772, 0.3164, 0.9572], ["O", 0.8447, 0.3069, 0.9035], ["O", 0.1703, 0.2116, 0.7167], ["O", 0.9569, 0.829, 0.9047], ["O", 0.5594, 0.538, 0.8519], ["O", 0.3286, 0.4614, 0.7737], ["O", 0.0908, 0.6363, 0.8355], ["Ti", 0.2976, 0.405, 0.7045], ["O", 0.587, 0.428, 0.773], ["Ti", 0.3045, 0.0287, 0.8142], ["Zr", 0.0296, 0.788, 0.8631], ["O", 0.8519, 0.6801, 0.8456], ["O", 0.7154, 0.0509, 0.7832], ["O", 0.4793, 0.4616, 0.9593], ["Zr", 0.1355, 0.963, 0.9314], ["O", 0.0432, 0.017, 0.8584], ["O", 0.8234, 0.1899, 0.6706], ["Zr", 0.3419, 0.3091, 0.9359], ["O", 0.696, 0.4697, 0.8998], ["O", 0.7609, 0.1106, 0.8474], ["O", 0.036, 0.2536, 0.8704], ["O", 0.6803, 0.33, 0.9593], ["O", 0.8102, 0.3425, 0.7821], ["Zr", 0.4184, 0.1857, 0.7561], ["Ti", 0.7247, 0.046, 0.7422], ["Ti", 0.1962, 0.3029, 0.7969], ["O", 0.4236, 0.1938, 0.9037], ["O", 0.8866, 0.0462, 0.7227], ["Ti", 0.6716, 0.1911, 0.694], ["O", 0.6906, 0.8349, 0.6738], ["O", 0.1037, 0.4436, 0.7912], ["O", 0.118, 0.8841, 0.8201], ["O", 0.8071, 0.6379, 0.9553], ["O", 0.8229, 0.6599, 0.6763], ["O", 0.595, 0.1902, 0.8636], ["Zr", 0.3214, 0.7295, 0.8276], ["O", 0.8933, 0.858, 0.7779], ["Zr", 0.8015, 0.8345, 0.7065], ["Zr", 0.1691, 0.0405, 0.6979], ["Zr", 0.6286, 0.467, 0.6985], ["O", 0.4766, 0.4729, 0.6734], ["Zr", 0.8139, 0.4543, 0.932], ["O", 0.0909, 0.6518, 0.7726], ["O", 0.7882, 0.8973, 0.8315], ["O", 0.65, 0.3818, 0.8295], ["O", 0.3941, 0.5821, 0.7251], ["O", 0.8178, 0.2325, 0.7242], ["O", 0.4973, 0.7573, 0.8442], ["O", 0.0108, 0.5373, 0.6706], ["O", 0.2815, 0.2024, 0.7845], ["Zr", 0.0467, 0.462, 0.8691], ["Zr", 0.6925, 0.2183, 0.8193], ["O", 0.6673, 0.6283, 0.7261], ["Zr", 0.2011, 0.2106, 0.8683], ["Ti", 0.5014, 0.5414, 0.7543], ["Zr", 0.7259, 0.8652, 0.7894], ["O", 0.2901, 0.1265, 0.9591], ["O", 0.8144, 0.0491, 0.9052], ["Zr", 0.0218, 0.6681, 0.7003], ["O", 0.255, 0.9709, 0.7738], ["O", 0.13, 0.4118, 0.7249], ["Ti", 0.4115, 0.0479, 0.8807], ["O", 0.5216, 0.0529, 0.6694], ["O", 0.3543, 0.7153, 0.9043], ["O", 0.8538, 0.531, 0.7257], ["O", 0.1618, 0.8176, 0.955], ["O", 0.6691, 0.8292, 0.9602], ["O", 0.2257, 0.9248, 0.8929], ["O", 0.5344, 0.9936, 0.8994], ["Zr", 0.6926, 0.5712, 0.8168], ["O", 0.2123, 0.718, 0.7216], ["O", 0.3381, 0.0502, 0.7207], ["Zr", 0.788, 0.7828, 0.9312], ["Zr", 0.9988, 0.2345, 0.925], ["O", 0.3745, 0.394, 0.8919], ["Zr", 0.4506, 0.6168, 0.8757], ["Zr", 0.5496, 0.3606, 0.8714], ["O", 0.3398, 0.6847, 0.9599], ["Zr", 0.9907, 0.2358, 0.7026], ["O", 0.5688, 0.0197, 0.7213], ["O", 0.3677, 0.7529, 0.6696], ["O", 0.9684, 0.9452, 0.9569], ["O", 0.1778, 0.8563, 0.6744], ["O", 0.8941, 0.3814, 0.836], ["O", 0.9989, 0.5196, 0.9581], ["Ti", 0.9187, 0.071, 0.8419], ["O", 0.3645, 0.7256, 0.7852], ["O", 0.5025, 0.1424, 0.794], ["O", 0.0172, 0.8427, 0.7249], ["O", 0.2676, 0.3447, 0.8324], ["Ti", 0.7216, 0.1252, 0.8875], ["O", 0.8574, 0.591, 0.7878], ["O", 0.2504, 0.553, 0.8566], ["Zr", 0.5152, 0.8403, 0.9337], ["O", 0.5999, 0.6552, 0.789], ["O", 0.8825, 0.1909, 0.9597], ["O", 0.3676, 0.9321, 0.8393]]}, "definitions": "The barrier for holes is the channel's valence edge less the insulator's, and that for electrons is the insulator's conduction edge less the channel's. By our own rule, the glass's valence edge passes over one filled level for every 20 anions, which in oxides usually puts it 0.2 to 0.7 eV under the highest, and with nitrogen can put it further. Its conduction edge passes over up to as many empty levels that are spread over fewer than ten atoms.", "run_times": ["r²SCAN and HSE06 on the channel's crystal (4 atoms): 11 s on 16 vCPUs (Intel Xeon).", "melt, quench and vibrations of the glass with PET-MAD, 6 runs (99 atoms): 1,515 to 1,631 s each on 4 vCPUs (AMD EPYC).", "r²SCAN relaxation of the glass in the DFT code, 6 runs (99 atoms): 95 to 451 s each on 16 vCPUs (AMD EPYC, Intel Xeon).", "levels of the glass in the DFT code, once with HSE06 and twice with dielectric-dependent PBE0, 6 runs (99 atoms): 178 to 382 s each on 16 vCPUs (AMD EPYC, Intel Xeon).", "melt and quench of the insulator on the channel with PET-MAD, 10 runs (285 atoms): 731 to 1,541 s each on 16 vCPUs (AMD EPYC, Intel Xeon).", "r²SCAN relaxation of the stack in the DFT code, 10 runs (375 atoms): 369 to 845 s each on 16 vCPUs (AMD EPYC, Intel Xeon)."]}